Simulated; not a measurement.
{"formula": "Fe2Zn5", "space_group": "P4/mbm", "property": "orbital make-up of the electronic states", "method": {"name": "r²SCAN, with Löwdin's projections of the states", "program": "our DFT code", "known_error": "In our tests on 61 crystals, our DFT code and VASP agreed within 0.05 eV on a centre and 1 point on a share nine times in ten, but another choice of orbitals often changes a share by 10 to 60% of itself, and typically moves a centre by 0.1 eV, or by 0.3 for an early metal's d and 0.7 for a metal's p."}, "notes": ["Our DFT code projects the states on free atoms' orbitals, made orthogonal by Löwdin's method, and our own script averages over energy, so counts and shares are approximate.", "A shell's centre is the mean energy of the middle 80% of its filled states, over all its element's atoms, and its marks are the means around their 10% and 90% points. Its count includes its share of the bonds, so a formally empty shell has one too.", "In our tests against measurement (in arXiv:1505.05245 and arXiv:2007.11150), r²SCAN put the d states of Zn and Cd 1.6 to 3.2 eV too high.", "Energies are from the Fermi level, and states are counted down to −12 eV, or −17 for Zn 3d. A shell may have gaps between its marks, so its centre is a mean and needn't be a level. Weight in a distant band can pull a mark far out, and the centre too.", "Densities of states are of both spins, and are converged to about 5%, except beside narrow peaks and in dips. Those at the Fermi level are averaged over about 0.1 eV, so beside a steep edge they take in its tail.", "The rest of the states lies in shells that aren't named, such as most elements' outer s, or in no orbital, as between the atoms. Most metals' empty p shells aren't projected on, so their neighbours' counts and shares take in part of that weight.", "The remaining notes are on the crystal's structure and ground state.", "r²SCAN puts the magnetic metals Cr, Fe and Co too low in energy beside many of their compounds, so one that has been made can seem unstable, most of all where that element is among its competing phases.", "r²SCAN can give a metal moments that are too large, or that the real one lacks, and can choose the wrong order."], "structure": {"cell": {"a": 8.698, "c": 2.565}, "sites": [["Fe", "4g", 0.1848, 0.6848, 0], ["Zn", "2c", 0, 0.5, 0.5], ["Zn", "8j", 0.058, 0.2085, 0.5]], "relaxed_in": "r²SCAN", "starting_structure": "a calculated one from the Alexandria database"}, "values": {"filled_shells": {"Fe 3d": {"electrons_per_atom": 7.0, "centre_eV": -2.4, "lower_mark_eV": -4.2, "upper_mark_eV": -0.6}, "Zn 3d": {"electrons_per_atom": 10.0, "centre_eV": -7.49, "lower_mark_eV": -8.1, "upper_mark_eV": -6.9}}, "states_at_the_fermi_level_per_eV_per_atom": 0.42, "mean_states_per_eV_per_atom_in_ranges_from_the_fermi_level": {"−1.5 to 0 eV": 0.58, "−0.3 to 0 eV": 0.54, "0 to 0.3 eV": 0.4, "0 to 1.5 eV": 0.38}, "shares_at_the_fermi_level_percent": {"Fe 3d": 65, "Zn 3d": 2, "the rest": 34}, "states_at_the_fermi_level_per_eV_per_atom_of_its_element": {"Fe 3d": 0.95, "Zn 3d": 0.01}}, "ground_state": {"method": "r²SCAN", "program": "our DFT code", "energy_above_hull_meV_per_atom": 50, "magnetic_order": "antiferromagnetic"}, "notes_on_the_results": {"notes": ["Within 1.5 eV of the Fermi level the density of states, per eV and atom and averaged over about 0.1 eV, is highest (0.66) at −0.90 eV. Within 1.5 eV of the Fermi level it is lowest (0.27) at +0.75 eV."]}, "run_times": {"this_property": ["Our DFT code, r²SCAN single point with density of states (14 atoms, 224 k-points, 1,600-point k-mesh for the density of states, spin-polarised): 70 s on 16 vCPUs (AMD EPYC)."]}}